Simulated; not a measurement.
{"formula": "Hf3Co8Zn", "space_group": "R3m", "property": "electric field gradients and quadrupole couplings", "method": {"name": "r²SCAN", "program": "dft", "known_error": "In our tests on 74 crystals, none a known magnet or with a U, 83 quadrupole couplings lay typically 10% from the measured ones, but small ones can be far off, and in four salts with nearly degenerate d orbitals Fe's Mössbauer splittings were mostly 1.6 to 3 times too large."}, "notes": ["The gradients are for atoms at rest. Vzz is the tensor's principal value of largest size. A coupling is the size of eQVzz/h, for the isotope's tabulated quadrupole moment Q (Stone, IAEA, INDC(NDS)-0833, 2021). A site's number counts its element's sites in the structure's order.", "Spin–orbit coupling is left out, which can move the gradients at and beside Hf. In our tests it moved some heavy elements' by next to nothing, and Bi's in Bi₂Se₃ by over half.", "The gradients are those of the magnetic state, whose order, uneven filling of the orbitals or slight distortion can give a site a gradient or an asymmetry that the structure's symmetry forbids. Where it makes a site's atoms differ, the largest is given. An NQR line leaves out the hyperfine field of that order, which would split it.", "The remaining notes are on the crystal's structure and ground state.", "r²SCAN puts the magnetic metals Cr, Fe and Co too low in energy beside many of their compounds, so one that has been made can seem unstable, most of all where that element is among its competing phases.", "r²SCAN can give a metal moments that are too large, or that the real one lacks, and can choose the wrong order."], "caution": "Some of these results are doubtful; see the notes after them.", "structure": {"cell": {"a": 4.819, "c": 23.647}, "sites": [["Hf", "3a", 0, 0, 0], ["Hf", "3a", 0, 0, 0.128], ["Hf", "3a", 0, 0, 0.5112], ["Co", "3a", 0, 0, 0.3173], ["Co", "3a", 0, 0, 0.817], ["Co", "9b", 0.1663, 0.8337, 0.4], ["Co", "9b", 0.166, 0.834, 0.9005], ["Zn", "3a", 0, 0, 0.6328]], "relaxed_in": "r²SCAN", "starting_structure": "a calculated one from the Alexandria database"}, "values": {"sites": {"Hf1": {"Vzz_1e21_V_per_m2": -2.96, "asymmetry": 0.0, "isotope": "177Hf", "quadrupole_coupling_size_MHz": 241, "highest_NQR_line_MHz": 51.7}, "Hf2": {"Vzz_1e21_V_per_m2": -1.88, "asymmetry": 0.0, "isotope": "177Hf", "quadrupole_coupling_size_MHz": 153, "highest_NQR_line_MHz": 32.8}, "Hf3": {"Vzz_1e21_V_per_m2": 6.14, "asymmetry": 0.0, "isotope": "177Hf", "quadrupole_coupling_size_MHz": 500, "highest_NQR_line_MHz": 107}, "Co1": {"Vzz_1e21_V_per_m2": -4.26, "asymmetry": 0.0, "Vzz_axis": "along c", "isotope": "59Co", "quadrupole_coupling_size_MHz": 43.3, "highest_NQR_line_MHz": 9.28}, "Co2": {"Vzz_1e21_V_per_m2": -3.96, "asymmetry": 0.0, "Vzz_axis": "along c", "isotope": "59Co", "quadrupole_coupling_size_MHz": 40.2, "highest_NQR_line_MHz": 8.62}, "Co3": {"Vzz_1e21_V_per_m2": 4.17, "asymmetry": 1.0, "isotope": "59Co", "quadrupole_coupling_size_MHz": 42.3, "highest_NQR_line_MHz": 8.09}, "Co4": {"Vzz_1e21_V_per_m2": -5.32, "asymmetry": 0.36, "Vzz_axis": "at 31° to its shortest bond (to Co)", "isotope": "59Co", "quadrupole_coupling_size_MHz": 54.0, "highest_NQR_line_MHz": 11.4}, "Zn": {"Vzz_1e21_V_per_m2": -0.18, "asymmetry": 0.0, "isotope": "67Zn", "quadrupole_coupling_size_MHz": 0.522, "highest_NQR_line_MHz": 0.156}}}, "ground_state": {"method": "r²SCAN", "program": "dft", "energy_above_hull_meV_per_atom": 9, "magnetic_order": "ferromagnetic"}, "notes_on_the_results": {"notes": ["By Löwdin's projections, Co1's d orbitals hold 7.83 electrons, and dxy + dx²−y² − (dxz + dyz)/2 − dz² is +0.05, with z along the axis of Vzz; Co3's d orbitals hold 7.80 electrons, and dxy + dx²−y² − (dxz + dyz)/2 − dz² is +0.04, with z along the axis of Vzz; Co4's d orbitals hold 7.82 electrons, and dxy + dx²−y² − (dxz + dyz)/2 − dz² is +0.01, with z along the axis of Vzz. These counts move charge from anions to cations, so they compare only between sites with like neighbours, and to about 0.03 electron. A positive imbalance makes Vzz more positive, but uneven p orbitals, which aren't counted, often outweigh it.", "At Hf1, Hf2, Hf3 and Zn, a coarser mesh of k-points may change the gradient by up to a quarter, or by 0.04 × 10²¹ V/m² where it is small.", "Where the asymmetry is near 1, Vzz's sign and axis say little."]}, "run_times": {"this_property": ["r²SCAN single point with electric field gradients, 2 runs (12 atoms, spin-polarised): 79 s (500 k-points) and 2.5 min (1,323 k-points) on 16 vCPUs (AMD EPYC).", "r²SCAN single point (12 atoms, 784 k-points, spin-polarised): 2.4 min on 16 vCPUs (AMD EPYC).", "Together these used 1.7 vCPU-hours."]}}